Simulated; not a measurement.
{"material": "amorphous SiO₂/largely crystalline HfO₂ with an oxide layer of 75% Ce and 25% Dy", "family": "dipole layers between amorphous silica and largely crystalline hafnia", "design": {"dopant": "Ce", "codopant": "Dy", "share": 25}, "added_cations_1e14_per_cm2": {"Ce": 5.44, "Dy": 1.81}, "method": "Learned potentials made this structure. NEP89 quenched the two films, and PET-MAD relaxed them, and then, with every mass set to 25 u, melted the middle of the stack at 5000 K, held it at 3200 K for 4.5 ps, cooled it to 1400 K in 9 ps and then to 100 K, and relaxed it. r²SCAN in our DFT code at 500 eV (PAW, Γ point, dipole correction) then relaxed it for up to 12 steps, towards 0.12 eV/Å. Atoms tagged 0 stayed where the potentials put them, and those tagged 2 moved as one body. The undoped stacks' and crystalline oxides' values were calculated beforehand in our DFT code, with the same PAW files. A threshold shift is the vacuum step of a blank, which is the same stack with a layer of HfO₂, less this stack's. The learned potential is poor for open 4f shells, so it melted Y in place of Dy, and only the DFT relaxation tells the two apart. There Dy is trivalent, with its 4f electrons held in the core, so their levels are left out of the gap.", "check_against_measurements": "This method missed its check: for six elements, differences between mean shifts were 0.32 V off, where 0.25 was allowed and predicting no change gives 0.44. That supports a large change's direction, and not its size. The other quantities are unchecked. No measured shift was compared for Ce. Measured with Dy alone, in other stacks: about −0.25 V from a 1 nm cap, of which an unknown share reached the interface (Van Elshocht et al., Journal of Vacuum Science and Technology B 27, 209, 2009).", "limits": "There is no silicon channel, gate metal or fixed charge, and the layer was put at the interface by hand. The potentials have no explicit long-range electrostatics. PET-MAD's energies favour large dipoles more than r²SCAN's do, so it probably exaggerates differences between layers. The slab's free faces can set its gap. The melt's height is fixed by an assumed volume for each oxide, which the added thickness mostly repeats.", "note": "This is one small glass. Its step scatters from glass to glass by 0.6 to 1.2 V, depending on the layer, so only the mean of many is a prediction. A state's shares are as our DFT code divides it among the atoms, and another division would give other shares.", "caution": "Some of these results are doubtful; see the notes after them.", "zero_of_the_shifts": "The blank only adds HfO₂ to HfO₂, which should shift nothing, yet its vacuum step lies 0.26 ± 0.05 V from that of the stack with no layer, for an unknown cause. So the zero of these shifts is unsure by about that much, and those from the blank were mostly more negative than the measured ones.", "threshold_shift_of_all_cells_V": {"mean": -0.391, "standard_error": 0.057, "cells": 126, "mean_from_the_stack_with_no_layer": -0.13}, "r2SCAN": {"vacuum_step_hafnia_less_silica_eV": -0.462, "slab_gap_eV": 1.125, "highest_filled_state_shares": {"O": 0.95, "Si": 0.0, "Hf": 0.05, "Ce": 0.0, "Dy": 0.0}, "lowest_empty_state_shares": {"O": 0.04, "Si": 0.0, "Hf": 0.0, "Ce": 0.96, "Dy": 0.0}, "threshold_shift_V": -0.709, "largest_force_left_eV_per_angstrom": 0.069, "dopants": {"Ce": {"effective_coordination_number": 4.62, "oxygen_bond_angstrom": 2.213, "share_of_its_oxygens_on_Si": 0.38, "share_of_its_oxygens_on_Hf": 0.58}, "Dy": {"effective_coordination_number": 5.81, "oxygen_bond_angstrom": 2.279, "share_of_its_oxygens_on_Si": 0.31, "share_of_its_oxygens_on_Hf": 0.62}}, "Si_O_Si_bridges": 42, "oxygens_on_one_Si": 12, "O_O_bonds": 0}, "structure_from_the_learned_potentials": {"cell_angstrom": [10.5, 10.5, 29.0], "elements": "O O O O O Si Si O O O O O O O Si O O Si O O O Si Si Si Si O O Si O O O Si O Si O O O O O O O Si O O O Si O Si O O Si Si O O Si O Si O O Si Si O O O Si O Si O O Si O Si Hf Hf Hf Hf Hf O O O O Hf O O Hf O Hf Hf Hf O O O O Hf O Hf O O O O O O O O O O O O O O O Hf Hf O Hf O Hf O O O Hf O Hf O O O O Hf O Hf O Hf Hf Hf O O O O O O O O O Hf Ce O Ce O O O Ce O O O O O Dy Ce Ce O O Ce O O Dy O O", "tags": "11101111001111100001111010001011000001101101100001000001001011000110000121212121212221212211122211122221221121121221221211112211111121221221221111111111111111111111111", "positions_angstrom": [[4.232, 9.223, 12.219], [2.152, 7.676, 10.313], [2.224, 4.844, 9.86], [6.349, 4.383, 5.581], [7.696, 6.846, 11.045], [4.539, 7.699, 12.681], [1.837, 3.94, 11.142], [5.074, 7.023, 11.304], [3.03, 7.819, 5.933], [0.044, 4.913, 8.311], [10.36, 0.43, 9.625], [7.949, 3.414, 12.292], [7.863, 9.112, 11.997], [6.068, 4.723, 11.06], [4.851, 0.468, 16.554], [4.617, 9.996, 6.102], [5.6, 1.878, 5.587], [1.66, 4.864, 8.368], [2.139, 3.711, 7.335], [1.016, 4.761, 12.261], [9.549, 8.49, 9.866], [6.753, 3.268, 11.274], [2.464, 8.853, 9.253], [7.954, 4.515, 5.845], [6.245, 6.219, 10.565], [3.749, 8.804, 8.282], [10.024, 2.492, 7.267], [2.183, 3.877, 5.714], [6.712, 2.656, 9.757], [4.959, 3.397, 7.66], [1.684, 9.569, 12.719], [10.302, 1.835, 10.425], [3.728, 3.622, 5.284], [8.817, 10.15, 5.981], [9.662, 0.844, 5.25], [1.021, 2.878, 5.119], [1.15, 9.013, 8.28], [5.598, 2.436, 12.149], [6.254, 6.368, 8.959], [2.187, 6.271, 7.772], [1.272, 2.573, 10.486], [4.085, 2.287, 11.572], [5.723, 0.973, 8.06], [7.06, 8.786, 9.306], [2.692, 10.154, 10.214], [6.803, 7.678, 8.132], [1.872, 5.429, 5.306], [10.202, 9.527, 8.764], [5.679, 7.827, 6.963], [10.373, 5.541, 17.573], [5.149, 3.364, 6.033], [10.038, 2.383, 5.639], [9.385, 9.998, 7.482], [8.171, 4.303, 7.461], [5.798, 0.552, 6.478], [4.196, 2.154, 9.95], [9.48, 3.697, 8.209], [8.848, 3.365, 5.099], [9.941, 1.643, 11.972], [4.233, 8.568, 6.768], [8.059, 8.433, 10.58], [9.359, 2.963, 9.653], [7.244, 10.468, 6.098], [8.555, 5.945, 5.329], [9.135, 7.288, 6.048], [3.164, 6.952, 13.197], [5.39, 2.338, 8.851], [8.223, 7.359, 7.407], [0.26, 7.228, 6.226], [1.817, 6.752, 6.261], [8.934, 8.699, 5.246], [2.926, 10.065, 11.81], [0.889, 1.416, 23.465], [4.78, 1.646, 19.735], [3.484, 3.166, 22.38], [10.219, 8.534, 19.753], [8.732, 6.666, 22.357], [1.032, 9.814, 16.412], [2.367, 4.914, 22.084], [9.353, 3.192, 17.128], [7.612, 4.917, 22.072], [1.026, 2.164, 19.967], [4.854, 3.17, 23.853], [7.296, 10.16, 23.89], [6.148, 1.414, 23.476], [8.684, 9.883, 20.203], [3.484, 6.668, 22.377], [9.516, 9.788, 16.073], [8.73, 10.166, 22.356], [2.041, 3.163, 23.901], [6.726, 6.811, 16.933], [6.205, 8.15, 19.229], [8.266, 0.347, 17.121], [6.149, 4.916, 23.473], [10.099, 3.165, 23.832], [0.893, 4.913, 23.467], [3.249, 1.099, 12.31], [5.754, 9.627, 16.898], [5.658, 3.343, 19.009], [4.894, 1.422, 21.895], [4.894, 8.416, 21.893], [7.298, 6.666, 23.888], [2.039, 6.666, 23.894], [1.016, 10.22, 19.536], [7.613, 8.415, 22.069], [10.141, 1.419, 21.875], [5.75, 1.706, 16.105], [3.087, 2.699, 20.235], [10.142, 8.42, 21.877], [6.603, 4.274, 16.671], [2.288, 5.009, 16.652], [6.15, 8.413, 23.472], [9.874, 5.154, 19.57], [7.297, 3.167, 23.89], [0.893, 8.417, 23.464], [3.497, 6.622, 20.252], [3.482, 10.169, 22.376], [4.853, 10.169, 23.848], [3.998, 0.937, 17.938], [2.038, 10.166, 23.897], [2.225, 10.287, 17.932], [4.033, 3.095, 14.397], [7.464, 9.605, 18.611], [3.798, 10.235, 20.238], [10.1, 6.667, 23.831], [4.853, 6.667, 23.853], [1.331, 4.198, 19.118], [4.369, 8.346, 19.756], [3.204, 8.503, 18.065], [6.118, 5.175, 18.376], [1.286, 1.814, 18.022], [2.397, 5.868, 18.594], [8.73, 3.166, 22.357], [0.736, 3.572, 16.899], [2.366, 1.418, 22.082], [10.141, 4.914, 21.879], [3.552, 10.455, 15.71], [2.368, 8.419, 22.083], [4.892, 4.92, 21.894], [7.625, 5.706, 14.276], [10.097, 10.172, 23.83], [7.612, 1.415, 22.078], [6.535, 0.816, 19.123], [7.865, 7.576, 13.468], [5.025, 7.537, 16.209], [10.291, 4.634, 15.091], [2.754, 4.652, 14.497], [4.644, 5.514, 15.033], [9.036, 6.84, 20.301], [9.258, 8.63, 17.954], [8.706, 5.526, 16.234], [4.375, 6.123, 17.92], [3.247, 3.635, 11.908], [1.413, 2.664, 15.131], [10.03, 0.628, 14.673], [0.961, 6.956, 19.391], [1.756, 0.539, 14.552], [9.602, 2.794, 13.767], [1.113, 7.196, 12.105], [8.575, 8.314, 15.121], [5.734, 7.79, 13.797], [6.063, 3.718, 14.575], [9.824, 7.248, 12.894], [8.039, 4.995, 18.747], [7.421, 2.324, 17.537], [7.91, 2.751, 14.955], [9.728, 3.135, 20.133]]}, "structure_after_r2SCAN": {"cell_angstrom": [10.5, 10.5, 29.0], "elements": "O O O O O Si Si O O O O O O O Si O O Si O O O Si Si Si Si O O Si O O O Si O Si O O O O O O O Si O O O Si O Si O O Si Si O O Si O Si O O Si Si O O O Si O Si O O Si O Si Hf Hf Hf Hf Hf O O O O Hf O O Hf O Hf Hf Hf O O O O Hf O Hf O O O O O O O O O O O O O O O Hf Hf O Hf O Hf O O O Hf O Hf O O O O Hf O Hf O Hf Hf Hf O O O O O O O O O Hf Ce O Ce O O O Ce O O O O O Dy Ce Ce O O Ce O O Dy O O", "tags": "11101111001111100001111010001011000001101101100001000001001011000110000121212121212221212211122211122221221121121221221211112211111121221221221111111111111111111111111", "positions_angstrom": [[4.224, 9.223, 12.091], [2.187, 7.696, 10.294], [2.281, 4.9, 9.834], [6.349, 4.383, 5.581], [7.669, 6.89, 11.029], [4.503, 7.71, 12.602], [1.862, 3.97, 11.078], [5.029, 6.962, 11.263], [3.03, 7.819, 5.933], [0.044, 4.913, 8.311], [10.372, 0.434, 9.609], [7.998, 3.285, 12.221], [7.853, 9.178, 11.946], [6.14, 4.715, 11.093], [4.845, 0.463, 16.356], [4.617, 9.996, 6.102], [5.6, 1.878, 5.587], [1.66, 4.864, 8.368], [2.139, 3.711, 7.335], [1.041, 4.793, 12.187], [9.534, 8.488, 9.846], [6.78, 3.23, 11.238], [2.463, 8.874, 9.234], [7.954, 4.515, 5.845], [6.243, 6.202, 10.551], [3.749, 8.804, 8.282], [10.024, 2.492, 7.267], [2.183, 3.877, 5.714], [6.712, 2.668, 9.713], [4.959, 3.397, 7.66], [1.671, 9.555, 12.64], [10.369, 1.85, 10.388], [3.728, 3.622, 5.284], [8.817, 10.15, 5.981], [9.662, 0.844, 5.25], [1.021, 2.878, 5.119], [1.15, 9.013, 8.28], [5.6, 2.42, 12.107], [6.267, 6.356, 8.948], [2.187, 6.271, 7.772], [1.317, 2.635, 10.34], [4.085, 2.278, 11.547], [5.723, 0.973, 8.06], [7.037, 8.807, 9.283], [2.652, 10.201, 10.157], [6.803, 7.678, 8.132], [1.872, 5.429, 5.306], [10.202, 9.527, 8.764], [5.679, 7.827, 6.963], [10.379, 5.589, 17.388], [5.149, 3.364, 6.033], [10.038, 2.383, 5.639], [9.385, 9.998, 7.482], [8.171, 4.303, 7.461], [5.798, 0.552, 6.478], [4.194, 2.14, 9.929], [9.48, 3.697, 8.209], [8.848, 3.365, 5.099], [10.166, 1.662, 11.959], [4.233, 8.568, 6.768], [8.041, 8.47, 10.55], [9.365, 2.954, 9.65], [7.244, 10.468, 6.098], [8.555, 5.945, 5.329], [9.135, 7.288, 6.048], [3.123, 7.012, 13.154], [5.383, 2.336, 8.836], [8.223, 7.359, 7.407], [0.26, 7.228, 6.226], [1.817, 6.752, 6.261], [8.934, 8.699, 5.246], [2.909, 10.072, 11.742], [0.866, 1.462, 23.245], [4.772, 1.681, 19.529], [3.46, 3.212, 22.16], [10.193, 8.554, 19.567], [8.708, 6.712, 22.137], [1.047, 9.839, 16.263], [2.344, 4.96, 21.864], [9.379, 3.207, 16.97], [7.589, 4.963, 21.852], [1.015, 2.195, 19.81], [4.831, 3.216, 23.634], [7.273, 10.206, 23.67], [6.125, 1.46, 23.256], [8.655, 9.913, 19.987], [3.461, 6.714, 22.157], [9.523, 9.781, 15.952], [8.706, 10.212, 22.136], [2.017, 3.209, 23.681], [6.717, 6.815, 16.749], [6.178, 8.134, 19.004], [8.243, 0.36, 16.932], [6.126, 4.962, 23.254], [10.075, 3.211, 23.612], [0.87, 4.959, 23.247], [3.234, 1.096, 12.272], [5.737, 9.62, 16.722], [5.692, 3.366, 18.865], [4.87, 1.468, 21.675], [4.871, 8.462, 21.673], [7.274, 6.712, 23.668], [2.016, 6.712, 23.674], [0.999, 10.227, 19.37], [7.59, 8.461, 21.849], [10.118, 1.465, 21.655], [5.765, 1.693, 15.923], [3.08, 2.738, 20.014], [10.118, 8.466, 21.657], [6.55, 4.299, 16.535], [2.267, 5.06, 16.467], [6.127, 8.459, 23.252], [9.869, 5.196, 19.385], [7.274, 3.213, 23.67], [0.869, 8.463, 23.244], [3.487, 6.659, 20.033], [3.459, 10.215, 22.156], [4.83, 10.215, 23.628], [3.991, 0.961, 17.722], [2.015, 10.212, 23.678], [2.223, 10.32, 17.801], [3.996, 3.058, 14.285], [7.441, 9.618, 18.41], [3.758, 10.273, 20.0], [10.076, 6.713, 23.611], [4.83, 6.713, 23.633], [1.335, 4.238, 18.921], [4.363, 8.384, 19.565], [3.18, 8.496, 17.868], [6.117, 5.205, 18.24], [1.296, 1.828, 17.865], [2.377, 5.924, 18.411], [8.707, 3.213, 22.137], [0.75, 3.596, 16.775], [2.342, 1.464, 21.862], [10.118, 4.96, 21.659], [3.577, 10.445, 15.486], [2.345, 8.466, 21.864], [4.868, 4.966, 21.674], [7.611, 5.733, 14.117], [10.074, 10.218, 23.61], [7.589, 1.461, 21.859], [6.5, 0.814, 18.918], [7.828, 7.59, 13.376], [4.989, 7.529, 16.073], [10.344, 4.639, 14.928], [2.7, 4.631, 14.35], [4.606, 5.499, 14.841], [8.999, 6.883, 20.079], [9.248, 8.644, 17.76], [8.689, 5.514, 16.081], [4.363, 6.106, 17.716], [3.256, 3.637, 11.86], [1.417, 2.661, 15.007], [10.014, 0.654, 14.57], [0.937, 6.979, 19.236], [1.745, 0.554, 14.432], [9.614, 2.768, 13.753], [1.092, 7.233, 12.048], [8.586, 8.302, 15.003], [5.702, 7.819, 13.706], [6.006, 3.7, 14.462], [9.795, 7.251, 12.79], [8.051, 5.015, 18.534], [7.419, 2.35, 17.363], [7.901, 2.844, 14.921], [9.726, 3.174, 19.91]]}, "notes_on_the_results": {"known_limit": "Where our DFT code holds a lanthanide's 4f shell in the core, it uses pslibrary's PAW files with an added f projector. That projector was set by agreement with VASP, so a repeat in VASP isn't wholly independent. "}, "run_times": ["melt and quench of 2 cells with the learned potential PET-MAD, 64 runs (167 atoms): 2,269 to 6,037 s each on 4 vCPUs (AMD EPYC, Intel Xeon).", "r²SCAN relaxation in our DFT code, 127 runs (167 atoms): 453 to 4,989 s each on 16 vCPUs (AMD EPYC, Intel Xeon).", "HSE06 single point in our DFT code, 4 runs (167 atoms): 740 to 1,771 s each on 16 vCPUs (Intel Xeon).", "r²SCAN relaxation in our DFT code, with no result as it passed its time limit: 21,604 s on 16 vCPUs (Intel Xeon)."]}